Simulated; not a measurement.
{"film": "amorphous In–Ga–Zn oxide (In:Ga:Zn = 1:3:2)", "defect": "one N in place of an O", "series": "N atoms in place of O in amorphous In–Ga–Zn oxide (In:Ga:Zn = 1:3:2), from site to site", "method": "Plane-wave PAW DFT in our DFT code, at the one k-point (¼, ¼, ¼) and at the film's own fixed lattice. r²SCAN found the structures, with the middle of a smooth cutoff at 330 eV in the searches and then at 540 eV. HSE06, DD-PBE0 and HISS are single points at those structures, at 510 eV. DD-PBE0 has 1/ε∞ = 0.294 of exact exchange, by the film's calculated ε∞, and HISS is a double range-separated hybrid. An even number of electrons was relaxed without spin, and then tested for a lower magnetic state in r²SCAN, but not in the hybrids. \"HSE06, relaxed\" is no single point, but has each structure converged again in HSE06. At each charge DFT relaxed starting structures about the site. Where a first round of those gave a form of the wanted sort, with an even number of electrons, a learned potential proposed more. The lowest form of that sort was taken, which needn't be the lowest in the cell. Where hops were searched, it then settled, step by step, into any lower minimum that it reaches with its charge kept, either over less than 0.2 eV or, if that minimum is no hop away, by a way no higher than its lowest hop. The film wasn't annealed about it. At −1 it's the ion N³⁻ at the chosen O's site, or within 2.5 Å of it. At 0 that N has one hole, and at +1 it's bonded to a neighbouring O, wherever the two then lie. A lone N with two holes, or one that is bonded to several O, wasn't searched. A single hole counts as trapped if two atoms have at least 0.45 of its spin in r²SCAN, by Hirshfeld's moments. r²SCAN tends to spread a hole, and to distort the film too little about it. It may find none where a hybrid would, and the hybrids' single points may bind one too weakly. That, or a missed form, would make the correlation energy U too low. A formation energy has the Fermi level at the same method's conduction edge, counts N from ½N₂ and O from ½O₂ at rest, and has Kumagai and Oba's correction for a charge's images. A level (q/q′) is the Fermi level at which those charges' lowest forms tie. Unless they say otherwise, levels are counted from the same method's conduction edge in the perfect cell, with its atoms at rest, so a positive one is in the band. The valence edge is that cell's highest filled level, and a level under it means that the holes would rather be in the band. Two charges' forms may lie at different places, and what is calculated from both then includes the energy of that move. The edges are from a 2×2×2 mesh through Γ. Electrons that spread over more than a quarter of the atoms are the band's, and give no value. Atoms' charges and spins, lengths and harmonic wavenumbers are r²SCAN's, the last with all but the defect's own atoms held. A free energy adds the ideal gases, those atoms' modes and an O₂'s spin states, less the chosen O's three modes for each O of the film that those atoms include or replace, and no other change in the film's vibrations or edges. To see whether the glass itself had relaxed, each of r²SCAN's forms was undone and relaxed, which can miss a gain. A form one hop away wasn't, and may include one. It's the end of a hop that was recorded, and others may end lower. In, Ga and Zn count as bonded to O, F or N within 2.65, 2.35 and 2.5 Å, and to Cl within 0.35 more. Two anions are bonded within 2.1 Å, or 2.3 with Cl. A metal's count of O leaves out an added O₂. Its bond to O is broken or made if it passes that length by 0.15 Å on both sides. Coordinates are in Å from the middle of the defect's anions, or from the O that has most of a lone hole, as are a form's distances to the chosen site and to other forms. The film's change leaves out any atom that is added or taken out, with its bonds.", "film's_making": "The film is modelled by 8 cubic, periodic and stoichiometric cells of 168 atoms, with no surface and no hydrogen of their own. A learned potential cooled each from a melt, at 10 K/ps from 1,900 to 700 K, at no pressure. r²SCAN relaxed the cells to zero pressure, though a cube keeps a shear stress of about 1 GPa, and aged them: it put a vacancy (neutral, and +2) or a proton at each O, or a hydride beside each metal atom, relaxed, undid that and relaxed again, and kept any form that was over 0.04 eV lower with no O–O or metal–metal bond. A wider search can still find lower ones. A sputtered or ALD film isn't made so, and its structure may differ.", "known_errors": "At 30 sites of ten such defects in three compositions, r²SCAN's search was repeated with up to twice the starts and other random shakes. Of their 55 forms, 51 kept their energy within 0.05 eV. The other four differed by 0.3 to 0.5 eV (20 to 35% of r²SCAN's mean gap), two each way, so a search can miss a lower form. In cells four times as large, relaxed again in r²SCAN at the lower cutoff and with no new search, 55 formation energies moved by 0.13 eV, and 39 levels by 0.12 (root mean squares; both about 9% of that gap). Those of charged added O, of two holes and of two trapped electrons moved by up to 0.5. At the same structures, 16 r²SCAN levels differed in VASP by 0.04 eV, and 47 formation energies by 0.08 (root mean squares; 3 and 6% of that gap). From each method's conduction edge, 27 two-electron levels of added O, and of N, F or Cl in an O's place, lay on average 0.60 eV higher in r²SCAN than in the RPA with G₀W₀'s edge, and 0.42 higher in HSE06 (20 and 14% of G₀W₀'s gap). DD-PBE0's and HISS's differed from the RPA's by 2 and 4% of it (root mean squares).", "lab_check": "No energy or level of this defect in an amorphous film was compared with a measurement, so those and their trends with composition are unchecked. In crystals, the enthalpies of making Zn₃N₂, GaN and InN from their metals' oxides and N₂, with O₂ given off, were compared with measured ones, at 298 K and with r²SCAN's harmonic modes. HSE06's were 8% too low (0.39 eV for each N; a root mean square), which misses our bar of 0.2 eV, DD-PBE0's 8%, r²SCAN's 6% and HISS's 3%. HSE06's changes between metals were off by 22% of the measured changes, within our bar of 50%. In crystalline ZnO, the (0/−1) level's depth under the conduction edge was compared with a measured optical threshold. HSE06's was 45% too shallow (0.95 eV), which misses our bar of 0.3 eV, r²SCAN's 72%, DD-PBE0's 30% and HISS's 27%, though a threshold can overstate a level's depth. There HSE06 puts most of the neutral form's hole on N, as is observed. The level's change between oxides is unchecked. HSE06's gap of amorphous InGaZnO₄ is 21% under measured ones, and DD-PBE0's and HISS's are 8 to 9% over.", "cell": {"atoms": "In12 Ga36 Zn24 O96", "side_Å": 12.84, "film's_density_g/cm³": 5.48}, "site": "cell 8, site 142 (Ga3), an O that was chosen at random, apart from its cell's others", "that_O_in_the_perfect_film": {"its_metals_(and_how_many_O_each_has)": "Ga at 1.85 Å (4 O), Ga at 1.87 Å (4 O), Ga at 1.89 Å (4 O)", "Bader_charge_e": -1.33, "electron's_potential_energy_over_the_mean_at_O_eV": -1.08, "atoms_within_3.5_Å_of_it_xyz": "O 0.00 0.00 0.00; Ga -1.00 1.06 1.14; Ga 1.86 -0.02 0.19; Ga -0.55 -1.33 -1.22; O 0.34 -0.69 -2.71; O 2.42 -1.71 0.45; O -0.35 0.94 2.83; O -2.34 -1.13 -1.51; O -2.79 0.73 0.92; O -0.85 2.84 0.63; O -1.39 -1.67 2.15; O 2.46 1.03 1.56; O -0.23 -3.02 -0.66; O 2.79 1.00 -1.03; Ga -1.16 2.88 -1.24; Ga -3.23 0.38 -0.83; O 0.39 2.67 -2.09; Ga -0.27 -0.90 3.33"}, "cell's_gap_eV": {"r²SCAN": 1.59, "HSE06": 2.72, "DD-PBE0": 3.86, "HISS": 3.68, "HSE06, relaxed": 2.79}, "calculated_static_permittivity_in_the_correction": 11.3, "charges": [{"charge": "+1", "starting_structures": "33, of which 2 shared their charge with a band, or had no bond to hold it", "it_is": "N bonded to an O", "bonds": ["O–N at 1.515 Å"], "its_anions": [{"atom": "O", "its_metals_(and_how_many_O_each_has)": "Ga at 1.91 Å (4 O), Zn at 2.06 Å (4 O)", "Bader_charge_e": -0.88}, {"atom": "N", "its_metals_(and_how_many_O_each_has)": "Ga at 1.93 Å (3 O), Ga at 1.97 Å (3 O), Ga at 1.97 Å (3 O)", "Bader_charge_e": -0.94}], "from_the_chosen_site_Å": 1.34, "film's_change": {"furthest_move": "O by 1.16 Å", "move_over_0.5_Å": "1 O and 2 Zn", "bonds_broken": "2 Zn–O", "bonds_made": "3 Zn–O"}, "atoms_within_3.5_Å_xyz": "O -0.18 -0.49 0.55; N 0.18 0.49 -0.55; Ga -0.73 2.03 0.18; Ga -0.29 -0.48 -2.20; Ga 0.23 0.12 2.31; Ga 2.13 0.76 -0.62; Zn -0.48 -2.48 0.12; O -0.10 1.91 1.90; O 0.01 -2.23 -1.80; O 2.81 -0.86 -0.32; O -2.53 1.65 -0.01; O -2.08 -0.25 -2.46; O 1.99 -0.21 2.54; O 2.76 1.92 0.69", "its_own_atoms'_wavenumbers_cm⁻¹": [791, 704, 617, 544, 342, 236], "formation_energy_eV": {"r²SCAN": 5.67, "HSE06": 5.81, "DD-PBE0": 6.32, "HISS": 6.39, "HSE06, relaxed": 5.82}, "of_which_the_images'_correction_in_r²SCAN_eV": 0.11, "to_add_for_a_free_energy_eV": {"against": "1 bar of N₂ and 0.2 bar of O₂", "100 °C": -0.06}}, {"charge": "0", "starting_structures": "6, of which 1 shared their charge with a band, or had no bond to hold it", "its_anions": [{"atom": "N", "its_metals_(and_how_many_O_each_has)": "Ga at 1.89 Å (3 O), Ga at 1.90 Å (3 O), Ga at 1.91 Å (3 O)", "Bader_charge_e": -1.22, "spin": 0.73}], "atoms_with_at_least_0.1_of_the_hole's_spin": [{"atom": "N", "its_metals_(and_how_many_O_each_has)": "Ga at 1.89 Å (3 O), Ga at 1.90 Å (3 O), Ga at 1.91 Å (3 O)", "Bader_charge_e": -1.22, "spin": 0.73, "is_the_defect's_own_atom": true}], "from_the_chosen_site_Å": 0.07, "film's_change": {"furthest_move": "Zn by 0.35 Å", "bonds_made": "1 Zn–O"}, "atoms_within_3.5_Å_xyz": "N 0.00 0.00 0.00; Ga -1.01 1.13 1.11; Ga 1.89 0.01 0.19; Ga -0.56 -1.30 -1.28; O 0.34 -0.65 -2.76; O -1.34 -1.56 2.04; O -0.36 1.01 2.81; O -2.36 -1.11 -1.57; O 2.51 -1.65 0.51; O -2.82 0.80 0.88; O -0.24 -3.00 -0.72; O -0.87 2.91 0.61; O 2.50 1.11 1.54; O 2.82 1.03 -1.05; Ga -3.22 0.41 -0.87; Ga -1.17 2.93 -1.26; Ga -0.23 -0.83 3.29; O 0.41 2.68 -2.07", "formation_energy_eV": {"r²SCAN": 4.34, "HSE06": 4.44, "DD-PBE0": 4.45, "HISS": 4.51, "HSE06, relaxed": 4.44}}, {"charge": "−1", "starting_structures": "25", "it_is": "a nitride ion", "its_anions": [{"atom": "N", "its_metals_(and_how_many_O_each_has)": "Ga at 1.81 Å (3 O), Ga at 1.83 Å (3 O), Ga at 1.84 Å (3 O)", "Bader_charge_e": -1.66}], "from_the_chosen_site_Å": 0.13, "film's_change": {"furthest_move": "O by 0.13 Å"}, "atoms_within_3.5_Å_xyz": "N 0.00 0.00 0.00; Ga -0.95 0.96 1.21; Ga 1.81 -0.09 0.29; Ga -0.53 -1.38 -1.10; O 0.35 -0.83 -2.67; O -2.34 -1.27 -1.43; O -0.84 2.80 0.78; O -2.79 0.67 1.03; O -0.38 0.86 2.95; O 2.49 -1.77 0.56; O 2.86 0.89 -0.93; Ga -1.13 2.74 -1.09; O 2.51 0.94 1.66; O -0.27 -3.14 -0.62; O -1.40 -1.81 2.31; Ga -3.18 0.24 -0.70; O 0.39 2.64 -2.04; In 1.80 1.09 -2.73; O -2.57 1.72 -1.61", "its_own_atoms'_wavenumbers_cm⁻¹": [853, 742, 246], "highest_filled_Kohn–Sham_level,_where_it's_over_the_valence_edge_and_lies_at_the_defect,_from_the_conduction_edge_eV": {"r²SCAN": -1.07, "HSE06": -2.03, "DD-PBE0": -3.13, "HISS": -2.88, "HSE06, relaxed": -2.06}, "formation_energy_eV": {"r²SCAN": 3.32, "HSE06": 3.04, "DD-PBE0": 2.58, "HISS": 2.75, "HSE06, relaxed": 3.01}, "of_which_the_images'_correction_in_r²SCAN_eV": 0.14, "to_add_for_a_free_energy_eV": {"against": "1 bar of N₂ and 0.2 bar of O₂", "100 °C": -0.05}}], "between_the_charges'_forms_in_r²SCAN_Å": {"+1 and 0": 1.3, "+1 and −1": 1.5, "0 and −1": 0.2}, "levels_from_the_conduction_edge_eV": {"(+1/−1)": {"r²SCAN": -1.18, "HSE06": -1.38, "DD-PBE0": -1.87, "HISS": -1.82, "HSE06, relaxed": -1.41}, "(+1/0)": {"r²SCAN": -1.33, "HSE06": -1.37, "DD-PBE0": -1.87, "HISS": -1.88, "HSE06, relaxed": -1.38}, "(0/−1)": {"r²SCAN": -1.03, "HSE06": -1.4, "DD-PBE0": -1.87, "HISS": -1.76, "HSE06, relaxed": -1.43}}, "those_levels_over_the_valence_edge_eV": {"(+1/−1)": {"r²SCAN": 0.41, "HSE06": 1.34, "DD-PBE0": 1.99, "HISS": 1.86, "HSE06, relaxed": 1.38}, "(+1/0)": {"r²SCAN": 0.26, "HSE06": 1.36, "DD-PBE0": 1.99, "HISS": 1.8, "HSE06, relaxed": 1.4}, "(0/−1)": {"r²SCAN": 0.56, "HSE06": 1.32, "DD-PBE0": 1.99, "HISS": 1.93, "HSE06, relaxed": 1.36}}, "correlation_energy_U,_the_second_electron's_level_less_the_first's_eV": {"r²SCAN": 0.3, "HSE06": -0.04, "DD-PBE0": 0.0, "HISS": 0.13, "HSE06, relaxed": -0.05}, "stablest_of_these_charges_at_the_conduction_edge,_before_any_hop": {"r²SCAN": "−1", "HSE06": "−1", "DD-PBE0": "−1", "HISS": "−1", "HSE06, relaxed": "−1"}, "those_methods_agree_on_it": true, "formation_energy_of_this_site's_bare_vacancy,_before_any_settling_elsewhere,_by_charge_eV": {"+2": {"r²SCAN": 3.81, "HSE06": 4.05, "DD-PBE0": 5.03, "HISS": 5.08, "HSE06, relaxed": 4.08}, "0": {"r²SCAN": 4.45, "HSE06": 4.31, "DD-PBE0": 4.42, "HISS": 4.81}}, "energy_of_filling_it_from_½N₂,_with_electrons_at_the_conduction_edge_eV": {"from charge 0 to −1": {"r²SCAN": -1.14, "HSE06": -1.27, "DD-PBE0": -1.84, "HISS": -2.06}, "from charge +2 to −1": {"r²SCAN": -0.49, "HSE06": -1.01, "DD-PBE0": -2.45, "HISS": -2.33, "HSE06, relaxed": -1.08}}, "note_on_the_runs": "A run of rough relaxations has up to four, with the time of all and the steps of the longest.", "run_times": ["rough r²SCAN relaxations of a search, in our DFT code, 25 runs (168 atoms): 85 to 1,310 s each on 4 vCPUs (AMD EPYC, Intel Xeon).", "relaxations with a learned potential, and not DFT, 2 runs (168 atoms): 3 to 6 s each on one shared H100.", "r²SCAN relaxation and single point, in our DFT code, 4 runs (168 atoms): 280 to 598 s each on 8 vCPUs (AMD EPYC, Intel Xeon).", "single points in HSE06, DD-PBE0, HISS, with the search for lower states, in our DFT code, 3 runs (168 atoms): 45 to 84 s each on one H100.", "HSE06 relaxation and single point, in our DFT code, 3 runs (168 atoms): 23 to 47 s each on one H100.", "r²SCAN force constants by finite differences, in our DFT code, 3 runs (168 atoms): 200 to 362 s each on 8 vCPUs (AMD EPYC).", "the molecule N₂ in each method, with its modes, in our DFT code (2 atoms): 301 s on 8 vCPUs (Intel Xeon).", "the molecule O₂ in each method, in our DFT code (2 atoms): 68 s on one H200.", "rough r²SCAN relaxations of a search, in our DFT code (168 atoms): 57 s on 8 vCPUs (Intel Xeon).", "single points in HSE06, DD-PBE0, HISS, with the search for lower states, in our DFT code (168 atoms): 42 s on one H200.", "HSE06 relaxation and single point, in our DFT code (168 atoms): 28 s on one H200.", "single points in r²SCAN, HSE06, DD-PBE0, HISS, with the search for lower states, in our DFT code (168 atoms): 141 s on one H200.", "single points in HSE06, with the search for lower states, in our DFT code (168 atoms): 35 s on one H200."]}